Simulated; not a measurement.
{"formula": "AcMgPbI", "space_group": "R-3m", "property": "band gap", "method": {"name": "HSE06, without phonons or spin–orbit coupling, but for the values that name the coupling", "program": "dft", "known_error": "In our tests on ten halides of Tl or Pb, HSE06 without spin–orbit coupling missed the measured gap by 0.3 eV on average, either way."}, "notes": ["The change that spin–orbit coupling makes to the gap is from HSE06 made self-consistent with it.", "In our tests on five halides of Tl or Pb, HSE06's gap with the coupling was 0.4 to 1.0 eV narrower than the measured one.", "Coordinates of k are in the reciprocal axes of the conventional cell."], "values": {"band_gap_eV": 0.97, "gap_type": "indirect", "valence_top_at": "Γ", "conduction_bottom_at": "zone-boundary point k = (0.5, 0, 0.5)", "least_direct_gap_eV": 1.31, "least_direct_gap_at": "zone-boundary point k = (0.5, 0, 0.5)", "band_gap_with_spin_orbit_eV": 0.61, "least_direct_gap_with_spin_orbit_eV": 1.19}, "structure": {"cell": {"a": 4.828, "c": 44.519}, "sites": [["Ac", "6c", 0, 0, 0.0845], ["Mg", "6c", 0, 0, 0.311], ["Pb", "6c", 0, 0, 0.3775], ["I", "6c", 0, 0, 0.2032]], "relaxed_in": "r²SCAN+rVV10", "starting_structure": "a calculated one from the Alexandria database"}, "ground_state": {"method": "r²SCAN+rVV10", "program": "dft", "energy_above_hull_meV_per_atom": 24, "band_gap_eV": 0.79, "band_gap_with_spin_orbit_eV": 0.48, "magnetic_order": "none"}, "run_times": {"this_property": ["HSE06 single point with band energies (8 atoms, 64 k-points, bands at 2 k-points): 71 s on 32 vCPUs (Intel Xeon).", "HSE06 single point with band energies (8 atoms, 16 k-points, bands at 1 k-point): 11 s on 16 vCPUs (AMD EPYC).", "HSE06+SOC single point with band energies (8 atoms, 16 k-points, bands at 1 k-point): 6.8 min on 32 vCPUs (Intel Xeon).", "Together these used 4.3 vCPU-hours."]}}